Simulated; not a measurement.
{"formula": "Sr6Bi2AsS", "space_group": "P2_1/c", "property": "relaxed structure and formation energy", "method": {"name": "r²SCAN+rVV10", "program": "our DFT code"}, "notes": ["The values with spin–orbit coupling rest on a further run, with no atom moved and the spins started along c. All the others leave it out. In our tests on six compounds, our DFT code and VASP differed by 0.01 eV per atom on average in the coupling's effect on the formation energy.", "The hull is built from a list of measured and predicted phases of these elements, in the same method. Most of those were relaxed by a learned potential and then loosely by DFT, which in a few left the potential's cell as it was.", "Without spin–orbit coupling, which lowers free atoms of Tl, Pb, Bi and Po, the cohesive energy is too high.", "The states at the Fermi level are averaged over about 0.1 eV.", "A label such as Sr1 counts that element's sites, in the structure's order.", "Our list of phases has no other structure of this formula, so none was compared."], "caution": "Some of these results are doubtful; see the notes after them.", "structure": {"cell": {"a": 7.609, "b": 8.625, "c": 13.474, "beta": 124.27}, "sites": [["Sr", "4e", 0.1275, 0.0444, 0.2518], ["Sr", "4e", 0.239, 0.6911, 0.0591], ["Sr", "4e", 0.3847, 0.1898, 0.0612], ["Bi", "4e", 0.2898, 0.0939, 0.7479], ["As", "2a", 0, 0, 0], ["S", "2d", 0.5, 0, 0.5]], "relaxed_in": "r²SCAN+rVV10", "before_relaxation": {"source": "a calculated one from the Alexandria database", "space_group": "P2_1/c", "cell": {"a": 7.716, "b": 8.663, "c": 13.668, "beta": 124.33}, "sites": [["Sr", "4e", 0.1297, 0.0428, 0.2517], ["Sr", "4e", 0.2411, 0.6918, 0.0586], ["Sr", "4e", 0.3822, 0.1907, 0.0612], ["Bi", "4e", 0.2866, 0.0913, 0.7477], ["As", "2a", 0, 0, 0], ["S", "2d", 0.5, 0, 0.5]]}}, "values": {"formation_energy_eV_per_atom": -1.346, "energy_above_hull_meV_per_atom": 102, "cohesive_energy_eV_per_atom": 3.64, "band_gap_eV": 0.0, "states_at_fermi_level_per_eV_per_atom": 0.28, "unenhanced_sommerfeld_coefficient_mJ_per_K2_per_mol_of_atoms": 0.66, "density_g_per_cm3": 4.78, "volume_Å3_per_atom": 36.54, "magnetic_order": "ferromagnetic", "kind_of_order_is_decided_in_this_method": false, "net_moment_μB_per_formula_unit": 0.98, "formation_energy_with_spin_orbit_eV_per_atom": -1.336, "band_gap_with_spin_orbit_eV": 0.0, "states_at_fermi_level_with_spin_orbit_per_eV_per_atom": 0.29, "dimensions_of_bonding": 3, "is_polar": false, "nearest_neighbours_Å": {"Sr–S": 2.95, "Sr–As": 2.98, "Sr–Bi": 3.37}, "neighbours": {"Sr1": "1 S at 2.95 Å, 1 As at 2.98 Å (S–Sr–As 140°) and 2 Bi at 3.37 and 3.39 Å [SrSAsBi₂, with angles of 89 to 140°]", "Sr2": "1 S at 3.01 Å, 1 As at 3.07 Å and 3 Bi (1 at 3.40, 1 at 3.54 and 1 at 3.91 Å)", "Sr3": "1 As at 3.03 Å, 1 S at 3.07 Å and 3 Bi (1 at 3.40, 1 at 3.52 and 1 at 3.95 Å)", "Bi": "8 Sr at 3.37 to 3.95 Å [1 more Sr at 4.59 Å]", "As": "6 Sr (2 at 2.98, 2 at 3.03 and 2 at 3.07 Å) [AsSr₆ octahedron, angles 87 to 93°]", "S": "6 Sr (2 at 2.95, 2 at 3.01 and 2 at 3.07 Å) [SSr₆ octahedron, angles 86 to 94°]"}, "lowest_mixture_of_other_formulas": [{"formula": "Sr5Bi2As", "space_group": "Pnma", "share_of_atoms": 0.8, "formation_energy_eV_per_atom": -1.188, "structure_is_from": "Alexandria"}, {"formula": "SrS", "space_group": "Fm-3m", "share_of_atoms": 0.2, "formation_energy_eV_per_atom": -2.489, "structure_is_from": "the Materials Project"}], "energy_above_that_mixture_meV_per_atom": 102}, "notes_on_the_results": {"notes": ["DFT reaches this structure both by itself and after a learned potential has taken the relaxation's first steps. No distortion of lower symmetry was looked for, except any that an order of spins or orbitals brings, so the crystal may be unstable against one.", "A rougher run with slight opposed spins ended close enough in energy to parallel spins that those may not be the lowest, so the kind of order isn't decided.", "The formation energy is relative to fcc Sr (ferromagnetic in r²SCAN+rVV10, unlike the real metal; the moments lower that metal by about 8 meV per Sr atom), rhombohedral Bi, grey As and orthorhombic S₈.", "DFT often gives a metal weak moments that the real one lacks, so this one's may not be real.", "It has no gap, as the valence and conduction bands overlap, by at least 0.41 eV.", "With spin–orbit coupling it has no gap, as the valence and conduction bands, of both spins together, overlap by at least 0.31 eV. Without it there is none, as they overlap by at least 0.31 eV. The two overlaps come from different k-points, so a change in them needn't all be the coupling's."], "on_the_method": {"known_error": "On compounds with a large volume per atom in our tests, it missed measured formation enthalpies by 0.06 eV per atom and volumes by 1.7% on average. Its competing phases and elements may have used any of our builds. Put on one zero, their energies agreed within 0.13 meV per atom in nine of ten, but about one magnetic run in fifty ended in another state."}}, "run_times": {"relaxation_and_ground_state": ["The learned potential PET-MAD, first guess at the structure, which DFT may not use (20 atoms): 17 s on 4 vCPUs (AMD EPYC).", "Our DFT code, r²SCAN+rVV10 single point, 14 runs (20 atoms): from 16 s (12 k-points, spin-polarised) to 1.7 min (72 k-points, spin-polarised, light settings) on 16 vCPUs, summing to 10 min.", "Our DFT code, r²SCAN+rVV10 relaxation, 6 runs (20 atoms): from 25 s (126 k-points, 2 steps) to 2.1 min (60 k-points, spin-polarised, 7 steps) on 16 vCPUs, summing to 5.8 min.", "Our DFT code, r²SCAN+rVV10 single point with band energies, 2 runs (20 atoms, 120 k-points, spin-polarised): 65 s (bands at 25 k-points) and 3.6 min (bands at 127 k-points) on 16 vCPUs (Intel Xeon).", "Our DFT code, r²SCAN+rVV10 single point with density of states (20 atoms, 36 k-points, 288-point k-mesh for the density of states, spin-polarised): 92 s on 16 vCPUs (Intel Xeon).", "Our DFT code, r²SCAN+rVV10+SOC single point with density of states (20 atoms, 36 k-points, 288-point k-mesh for the density of states): 4.2 min on 16 vCPUs (Intel Xeon).", "Our DFT code, r²SCAN+rVV10+SOC single point with band energies (20 atoms, 36 k-points, bands at 18 k-points): 65 s on 16 vCPUs (AMD EPYC).", "Together these used 7.4 vCPU-hours."]}}